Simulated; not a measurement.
{"formula": "Hf3N4", "space_group": "I-43d", "property": "doping limits", "method": {"name": "r²SCAN supercells of the charged native defects, at one k-point, corrected for their size, and set against HSE06's band edges", "program": "VASP 6.6.1, with our DFT code for the band edges and the permittivity, and pydefect 0.10.1 for the correction", "known_error": "Where two crystals' limits differed by 0.75 eV or more, the one with the lower value had reached the higher measured carrier density in 26 of 26 p-type pairs, mostly against three oxides, and 36 of 47 n-type ones, and in wide gaps the limits can be too hopeful by 0.7 eV or more."}, "notes": ["The limits are from vacancies of Hf and N; interstitial Hf and N; the antisites N on Hf and Hf on N. Net charges are in brackets, with any spin. With its electrons paired, each is taken at its usual charges, or, if it has none, at growing charges of both signs, up to one that is too great for it, and beyond 4 only as far as its ions' full charges lead. Unpaired electrons are tried where one of those states has a level for them. A listed state needn't be the defect's stable one anywhere in the gap, and at a high charge may include carriers that the host traps beside it. The supercell has 56 atoms, and its images lie 9.5 Å apart. There, at one mean-value k-point, away from Γ, VASP relaxed 77 defect structures with PBEsol, and then, with r²SCAN, each defect's best at each charge that it held. A relaxation stops, often at its first step in the second functional, once it is predicted to gain under 4 meV more in the first or 8 meV in the second, and that gain is counted. One that runs out of steps may have up to 50 meV left. The size correction (after Kumagai and Oba) uses a static permittivity of 41.", "A limit is the Fermi level at which the first of these native defects costs nothing, and says nothing of whether a dopant dissolves or is shallow.", "The remaining notes are on the crystal's structure and ground state.", "The measured crystal that matches it was made under high pressure, and may be only metastable at normal pressure.", "A real form can lie above another if it is made at high pressure or temperature. DFT can also misrank two forms, as r²SCAN puts rutile above anatase, and hcp Co above bcc.", "The gap in r²SCAN is typically 20 to 30% too narrow, by our tests.", "With spin–orbit coupling a gap in r²SCAN is usually too narrow, so it needn't be nearer the real one than the gap without."], "caution": "The crystal's structure or ground state is in some doubt; see the notes after the results.", "values": {"host_band_gap_eV": 1.95, "p_type_limit_above_valence_band_eV": -0.03, "n_type_limit_below_conduction_band_eV": 0.33, "growth_for_these_limits": "the one that needs the least gas"}, "structure": {"cell": {"a": 6.708}, "sites": [["Hf", "12a", 0.375, 0, 0.25], ["N", "16c", 0.0649, 0.0649, 0.0649]], "relaxed_in": "r²SCAN", "starting_structure": "a measured one from the Crystallography Open Database"}, "ground_state": {"method": "r²SCAN", "program": "our DFT code", "energy_above_hull_meV_per_atom": 87, "magnetic_order": "none"}, "notes_on_the_results": {"notes": ["Aligned by the mean electrostatic potential, HSE06's valence-band top lies 0.41 eV below r²SCAN's, and its conduction-band bottom 0.18 eV above r²SCAN's, whose gap is 1.36 eV with the supercell's settings. These values leave out spin–orbit coupling, which narrows the ground state's gap by 0.11 eV. The chemical potentials are bounded by the crystal's competing phases, calculated in our DFT code with r²SCAN at 0 K, and by N₂ at 1000 K and 1 bar, with free energies from CODATA and the NIST-JANAF tables. Any lower form of its own formula is ignored.", "p-type limit: −0.03 eV, counted from the valence-band top into the gap, and so inside the band. Only with the Fermi level there would the N vacancy (3+) cost nothing. By HSE06's edges that is too near the edge to tell whether p-type doping is hindered. This is with chemical potentials, counted from the elements at 0 K, of −4.17 eV for Hf and 0.00 eV for N, in equilibrium with solid Hf₄N₅ from Alexandria. By these energies the crystal can't form from N₂ at 1000 K and 1 bar (−1.03 eV for N), so the growth that needs the least of that gas is taken, whether or not it is the best. For p-type doping it is usually the worst. The limit depends on how stable solid Hf₄N₅ really is, for which only a predicted structure was used.", "In that growth, with the Fermi level at the valence-band top, the formation energies, in the order in which the donors would pin it, are 0.08 eV for the N vacancy (3+), 0.64 eV for the N vacancy (2+, spin 1/2), 2.93 eV for interstitial N (3+), 9.68 eV for Hf on N (7+), 1.53 eV for the N vacancy (+), 9.62 eV for Hf on N (6+, spin 1/2), 3.40 eV for interstitial N (2+, spin 1/2), 9.67 eV for Hf on N (5+), 10.61 eV for Hf on N (4+, spin 1/2), 10.63 eV for interstitial Hf (4+), 3.47 eV for interstitial N (+), 11.52 eV for Hf on N (3+), 11.77 eV for interstitial Hf (3+, spin 1/2), 5.55 eV for N on Hf (+), 12.90 eV for Hf on N (2+, spin 1/2) and 14.45 eV for Hf on N (+). Where a defect costs more at a greater charge, by these energies it never takes that charge with the Fermi level in the gap. Around the N vacancy (3+), its 6 nearest Hf (at first 2.19 to 2.46 Å away) move about 0.1 Å outwards, and its 3 nearest N (at first 2.63 Å away) move about 0.25 Å inwards.", "n-type limit: 0.33 eV, counted from the conduction-band bottom into the gap. With the Fermi level there, the Hf vacancy (4−) costs nothing. This is in the same growth. The limit depends on how stable solid Hf₄N₅ really is, for which only a predicted structure was used.", "In that growth, with the Fermi level at the conduction-band bottom, the formation energies, in the order in which the acceptors would pin it, are −1.34 eV for the Hf vacancy (4−), 1.21 eV for N on Hf (5−), 2.10 eV for N on Hf (4−, spin 1/2), 2.99 eV for N on Hf (3−), 5.72 eV for interstitial N (3−), 4.03 eV for N on Hf (2−, spin 1/2), 6.38 eV for the N vacancy (3−), 2.72 eV for interstitial N (−), 5.80 eV for interstitial N (2−, spin 1/2), 5.96 eV for the N vacancy (2−, spin 1/2), 18.64 eV for Hf on N (4−, spin 1/2), 5.11 eV for N on Hf (−), 17.95 eV for Hf on N (3−), 17.56 eV for Hf on N (2−, spin 1/2) and 17.22 eV for Hf on N (−). Where a defect costs more at a greater charge, by these energies it never takes that charge with the Fermi level in the gap. Around the Hf vacancy (4−), its 8 nearest N (at first 2.19 to 2.46 Å away) move about 0.1 Å outwards.", "N on Hf (3+) and N on Hf (2+) are left out, since each doesn't hold that charge here, and takes electrons from the valence band or from distant atoms. The N vacancy (−), N on Hf (7−) and N on Hf (6−) are left out, since each doesn't hold that charge here, and gives electrons to the conduction band or to distant atoms. Whether a defect holds a charge was tested only in PBEsol or r²SCAN, so a state that is left out might be held with the Fermi level between r²SCAN's band edge and HSE06's. The p-type limit lies beyond r²SCAN's own band edge, so such a state could pin the Fermi level sooner. A hole or an electron in a wide orbital that is made of a band's own states is taken to move with that band's edge from r²SCAN to HSE06. The formation energies above include that change, which is 0.35 eV for the N vacancy (3−), 0.35 eV for the N vacancy (2−, spin 1/2), 0.35 eV for Hf on N (−), 0.35 eV for Hf on N (3−), 0.35 eV for Hf on N (2−, spin 1/2) and 0.53 eV for Hf on N (4−, spin 1/2).", "The remaining notes are on the crystal's structure and ground state.", "The crystal lies 87 meV per atom above another structure of this formula, one from OQMD in space group C2/m."]}, "run_times": {"this_property": ["Our DFT code, HSE06 single point with band energies (14 atoms, 5×5×5 k-mesh, bands at 1 k-point): 54 s on 16 vCPUs (AMD EPYC).", "Our DFT code, r²SCAN single point with band energies (14 atoms, 5×5×5 k-mesh, bands at 4 k-points): 10 s on 4 vCPUs (AMD EPYC).", "Our DFT code, r²SCAN DFPT Γ-point phonons, permittivity and Born charges with their ground state (14 atoms, 6×6×6 k-mesh, further k-points of its own for the field's response): 65 s on 16 vCPUs (AMD EPYC).", "pydefect, finite-size charge corrections, 111 runs: 2 to 4 s each on 4 vCPUs, summing to 4.4 min.", "Its runs, timed or not, include those on the perfect crystal, and any on an element, but not those behind its hull of competing phases."]}}